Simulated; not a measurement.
{"formula": "Ba3Nb2O8", "space_group": "R-3m", "property": "core-level binding energy in X-ray photoemission", "of": {"line": "O 1s"}, "method": {"name": "HSE06 without the valence electrons' spin–orbit coupling, with a core electron taken out of one atom in a supercell of 52 atoms, and the valence electrons relaxed (ΔSCF)", "program": "dft", "known_error": "In our tests without moments, this calculation in HSE06 missed 25 measured lines of B to Ti by 0.45 eV on average, mostly on the low side."}, "notes": ["The hole leaves the supercell charged. The DFT code adds 0.60 eV for its periodic images, with the electrons' permittivity of 3.5 to 3.6 that it gives in r²SCAN.", "Counted from the valence band's top, an energy tells as much of that top as of the atom's charge, and a spectrum that is counted from the Fermi level would lie higher.", "The sites of O are numbered as the structure lists them, and a value without a site is the mean over its atoms.", "The energies are the calculation's own, with no measured line to set their scale. In the supercell, the DFT code's search for a lower state of the electrons was off. Satellites, vibrations and surfaces are left out.", "The remaining notes are on the crystal's structure and ground state.", "In a wide-gap oxide of Ti, V, Nb, Ta, Mo or W, the gap in r²SCAN is typically 0 to 15% below the measured edge of absorption, by our tests."], "values": {"binding_energy_from_the_valence_band_top_eV": 526.0, "binding_energy_from_the_valence_band_top_by_site_eV": {"O1": 525.92, "O2": 526.03}, "counted_from": "the valence band's top"}, "structure": {"cell": {"a": 6.062, "c": 21.362}, "sites": [["Ba", "3a", 0, 0, 0], ["Ba", "6c", 0, 0, 0.1993], ["Nb", "6c", 0, 0, 0.4056], ["O", "6c", 0, 0, 0.3196], ["O", "18h", 0.1663, 0.8337, 0.5655]], "relaxed_in": "r²SCAN", "starting_structure": "a measured one from the Crystallography Open Database"}, "ground_state": {"method": "r²SCAN", "program": "dft", "energy_above_hull_meV_per_atom": 24, "magnetic_order": "none"}, "notes_on_the_results": {"notes": ["The same calculation in plain r²SCAN gives a mean of 527.44 eV. Part of that difference is the core's own, and alike in all of the element's crystals."]}, "run_times": {"this_property": ["HSE06 single point (13 atoms, 36 k-points): 30 s on 16 vCPUs (AMD EPYC).", "r²SCAN DFPT permittivity and Born charges with their ground state (13 atoms, 50 k-points): 22 s on 16 vCPUs (AMD EPYC).", "pydefect, image-charge correction: 1 s on 4 vCPUs (Intel Xeon).", "HSE06 ΔSCF core-level binding energy from a ground state and a spin-polarised core-hole run (52 atoms, 9 k-points): 8.7 min on 16 vCPUs (AMD EPYC).", "HSE06 ΔSCF core-level binding energy from a ground state and a spin-polarised core-hole run (52 atoms, 9 k-points): 8.0 min on 32 vCPUs (AMD EPYC).", "r²SCAN single point (13 atoms, 36 k-points): 2 s on 4 vCPUs (AMD EPYC).", "r²SCAN ΔSCF core-level binding energy from a ground state and a spin-polarised core-hole run, 2 runs (52 atoms, 9 k-points): 35 s to 1.7 min each on 16 vCPUs (AMD EPYC).", "Together these used 7.5 vCPU-hours."]}}